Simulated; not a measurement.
{"formula": "BiCrWO6", "space_group": "P4_2nm", "property": "magnetic ordering temperature, exchange couplings and magnons", "method": {"name": "r²SCAN+U (U = 1 eV on Cr and 3 eV on W) fit to collinear orders' energies, with a classical Monte Carlo", "program": "The DFT code and UppASD 6.0.2", "known_error": "On oxides and fluorides with a U it was mostly too low, and came within a quarter of the measured ordering temperature for 7 of 9 in our first test but only 1 of 11 in a second, where it gave 0.1 to 2 times the measured one, and it was far too high for a ferromagnetic iodide."}, "notes": ["The couplings are from the energies of collinear orders, with the relaxed crystal held. 12 runs were made, in cells of up to 36 atoms. The k-meshes have 24 to 75 points.", "The magnons are from linear spin-wave theory without anisotropy.", "The Curie–Weiss temperature is much rougher than an ordering temperature, and can have the wrong sign where couplings compete.", "A coupling's neighbours are the number of such pairs that an atom of its first site has, on average.", "With the same couplings, quantum spins S would have mean-field and Curie–Weiss temperatures (S + 1)/S times as large as these classical ones.", "With a U the couplings and magnons may still be too strong. Classical spins order too low, which can hide that in the temperature.", "The values leave out spin–orbit coupling.", "The remaining notes are on the crystal's structure and ground state.", "In our tests on oxides, the gap in r²SCAN with a U missed measured ones by 0.5 eV on average, and was about as often too wide as too narrow.", "With spin–orbit coupling a gap in r²SCAN+U is usually too narrow, so it needn't be nearer the real one than the gap without.", "r²SCAN+U can choose the wrong magnetic order, or give one to a crystal that really has none."], "caution": "The crystal's structure or ground state is in some doubt; see the notes after the results.", "values": {"neel_temperature_K": 13, "mean_field_temperature_K": 18, "curie_weiss_temperature_K": -2.1, "model_keeps_the_order": true, "magnon_bandwidth_meV": 4.0, "fastest_magnon_speed_km_per_s": 1.0, "mean_spins_with_what_they_induce_μB": {"Cr": 3.0}, "chief_couplings": [{"pair": "Cr–Cr", "distance_Å": 4.83, "neighbours": 4, "spins": "opposed", "J_meV": -0.83}, {"pair": "Cr–Cr", "distance_Å": 5.87, "neighbours": 4, "spins": "parallel", "J_meV": 0.58}, {"pair": "Cr–Cr", "distance_Å": 5.87, "neighbours": 4, "spins": "opposed", "J_meV": 0.19}, {"pair": "Cr–Cr", "distance_Å": 6.83, "neighbours": 2, "spins": "parallel", "J_meV": -0.14}]}, "structure": {"cell": {"a": 4.826, "c": 9.546}, "sites": [["Bi", "2a", 0, 0, 0], ["Cr", "2a", 0, 0, 0.3264], ["W", "2a", 0, 0, 0.6625], ["O", "4c", 0.1691, 0.1691, 0.4958], ["O", "4c", 0.2074, 0.2074, 0.7929], ["O", "4c", 0.2154, 0.2154, 0.1778]], "relaxed_in": "r²SCAN+U (U = 1 eV on Cr and 3 eV on W)", "starting_structure": "a calculated one from the Alexandria database"}, "ground_state": {"method": "r²SCAN+U", "program": "dft", "energy_above_hull_meV_per_atom": 111, "magnetic_order": "antiferromagnetic"}, "notes_on_the_results": {"notes": ["They are fitted to E = −Σ J e·e over pairs of unit vectors, so a positive J favours parallel spins. There are 4 couplings, out to 6.8 Å, which take in those of longer bonds. The fit has no separate term for one bond within that reach, at 6.83 Å, so its coupling is either missing or taken in by others. The fit misses the energies by 0.03 meV per spin, where those energies span 5.6 meV per spin.", "All of one atom's couplings add up to: Cr +4.62 meV. In such a sum each counts as positive where it favours this order. In the model, parallel spins lie 2.6 meV per spin above this order, with the structure held.", "In the model this order is stable against every small turn, so no spiral, canting or other order lies lower.", "The remaining notes are on the crystal's structure and ground state.", "The ground state's band edges weren't searched for again with spin–orbit coupling, so its gap with that may be too wide."]}, "run_times": {"this_property": ["r²SCAN+U single point, 7 runs (spin-polarised): from 23 s (18 atoms, 75 k-points) to 84 s (36 atoms, 32 k-points) on 4 vCPUs (AMD EPYC), summing to 6.0 min.", "r²SCAN+U single point, 5 runs (36 atoms, spin-polarised): from 13 s (36 k-points) to 26 s (32 k-points) on 16 vCPUs (AMD EPYC), summing to 1.9 min.", "UppASD, classical Heisenberg Monte Carlo temperature scan with the model's ground state and spin waves (4 spins and 28 couplings per cell, supercells of some thousands of spins): 29 s on 16 vCPUs (AMD EPYC).", "Together these used 62 vCPU-minutes."]}}